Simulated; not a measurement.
{"formula": "Ba2CaSn2Sb4", "space_group": "C2/m", "property": "Mössbauer parameters", "of": {"nucleus": "121Sb"}, "method": {"name": "r²SCAN+rVV10", "program": "dft", "known_error": "In our tests its isomer shifts missed 16 measured ones by 0.5 mm/s on average, and its quadrupole couplings missed 83 measured ones of various elements, three of them Sb's, by 10% in the median."}, "notes": ["The parameters are for atoms at rest. Velocities are for the γ ray of 37.13 keV. The coupling is eQVzz, for the ground level's tabulated quadrupole moment Q of −543 mb (Stone, IAEA, INDC(NDS)-0833, 2021). A site's number counts its element's sites in the structure's order.", "The isomer shift is against InSb, from the density at the nucleus by a straight line that is fitted to the measured shifts of 16 sites. In our tests that line put InSb itself at +0.47 mm/s, and not at zero. How well it ranks similar crystals hasn't been tested.", "Spin–orbit coupling is left out, which can move the gradients at and beside Sn and Sb. In our tests it moved some heavy elements' by next to nothing, and Bi's in Bi₂Se₃ by over half."], "values": {"sites": {"Sb1": {"isomer_shift_mm_per_s": -0.27, "quadrupole_coupling_mm_per_s": -8.87, "Vzz_1e21_V_per_m2": 20.2, "asymmetry": 0.54, "Vzz_axis": "along b"}, "Sb2": {"isomer_shift_mm_per_s": -0.88, "quadrupole_coupling_mm_per_s": -11.65, "Vzz_1e21_V_per_m2": 26.6, "asymmetry": 0.78, "Vzz_axis": "at 32° to its shortest bond (to Sn)"}}, "mean_isomer_shift_mm_per_s": -0.58}, "structure": {"cell": {"a": 16.327, "b": 5.366, "c": 7.294, "beta": 107.86}, "sites": [["Ba", "4i", 0.1373, 0, 0.6048], ["Ca", "2a", 0, 0, 0], ["Sn", "4i", 0.3409, 0, 0.9741], ["Sb", "4i", 0.2069, 0, 0.1929], ["Sb", "4i", 0.4963, 0, 0.7124]], "relaxed_in": "r²SCAN+rVV10", "starting_structure": "a calculated one from the Alexandria database"}, "ground_state": {"method": "r²SCAN+rVV10", "program": "dft", "energy_above_hull_meV_per_atom": 56, "magnetic_order": "none"}, "notes_on_the_results": {"notes": ["By Löwdin's projections, Sb1's valence shell holds 1.60 s and 3.66 p electrons, of which the p orbital along the axis of Vzz holds 1.04 electrons, and the two across it 1.31 each on average; Sb2's valence shell holds 1.66 s and 3.65 p electrons, of which the p orbital along the axis of Vzz holds 1.01 electrons, and the two across it 1.32 each on average. These counts move charge from anions to cations, so they compare only between sites with like neighbours, and to about 0.03 electron. In our tests such counts followed large changes of a gradient, but not always those of about 10%. In a few test crystals an s electron was worth about −19 mm/s of shift, and a p electron +1."]}, "run_times": {"this_property": ["r²SCAN+rVV10 single point with electric field gradients, 2 runs (9 atoms): 23 s (640 k-points) and 39 s (1,375 k-points) on 16 vCPUs (AMD EPYC).", "r²SCAN+rVV10 single point (9 atoms, 315 k-points): 22 s on 16 vCPUs (AMD EPYC).", "Together these used 22 vCPU-minutes."]}}